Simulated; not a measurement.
{"formula": "SrBr2·H2O", "space_group": "Pnma", "property": "elastic stiffness", "method": {"name": "r²SCAN, from the stresses under strains of about 1% with the atoms relaxed, at 0 K", "program": "dft", "known_error": "In our tests of r²SCAN on semiconductors and insulators without moments, the bulk modulus was typically 6% from the measured one (167 crystals), and the shear modulus 4%, mostly too high (57)."}, "notes": ["The constants are the independent ones, in Voigt's notation, with x along a and y in the plane of a and b.", "The first three moduli are a polycrystal's, as Hill's means of Reuss's and Voigt's bounds, and they give the sound speeds and the Debye temperature. The hydrostatic bulk modulus is a single crystal's, in the limit of zero pressure. The minimum conductivity is Cahill's estimate of what vibrations alone would carry in the same solid fully disordered, at high temperature, and isn't the crystal's.", "An elastically stable crystal can still have unstable vibrations.", "The remaining notes are on the crystal's structure and ground state.", "The gap in r²SCAN is typically 20 to 30% too narrow, by our tests."], "values": {"bulk_modulus_GPa": 29.1, "shear_modulus_GPa": 13.6, "young_modulus_GPa": 35.4, "poisson_ratio": 0.3, "elastically_stable": true, "elastic_constants_GPa": {"C11": 42.4, "C12": 20.5, "C13": 17.7, "C22": 52.9, "C23": 23.2, "C33": 46.1, "C44": 16.1, "C55": 11.4, "C66": 14.7}, "density_g_per_cm3": 3.87, "hydrostatic_bulk_modulus_GPa": 28.8, "bulk_modulus_bounds_GPa": [28.8, 29.4], "shear_modulus_bounds_GPa": [13.5, 13.8], "universal_anisotropy_index": 0.13, "bulk_over_shear_modulus": 2.13, "young_moduli_along_x_y_z_GPa": [32.3, 37.5, 33.7], "linear_compressibilities_along_x_y_z_per_TPa": [14.7, 7.91, 12.1], "longitudinal_sound_speed_km_per_s": 3.5, "transverse_sound_speed_km_per_s": 1.88, "mean_sound_speed_km_per_s": 2.1, "debye_temperature_K": 234, "minimum_lattice_thermal_conductivity_W_per_m_K": 0.57}, "structure": {"cell": {"a": 11.464, "b": 4.31, "c": 9.227}, "sites": [["Sr", "4c", 0.19, 0.25, 0.1141], ["O", "4c", 0.1745, 0.25, 0.6127], ["H", "4c", 0.1188, 0.25, 0.6922], ["H", "4c", 0.126, 0.25, 0.5264], ["Br", "4c", 0.3847, 0.25, 0.848], ["Br", "4c", 0.3985, 0.25, 0.3848]], "relaxed_in": "r²SCAN", "starting_structure": "a calculated one from the Materials Project"}, "ground_state": {"method": "r²SCAN", "program": "dft", "energy_above_hull_meV_per_atom": 0, "magnetic_order": "none"}, "run_times": {"this_property": ["r²SCAN relaxation in a fixed cell for the elastic constants, 7 runs (24 atoms, 40 k-points): from 10 s (3 steps) to 25 s (7 steps) on 16 vCPUs (AMD EPYC), summing to 2.1 min."]}}